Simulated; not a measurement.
{"formula": "BaIrCuAl5", "space_group": "Imm2", "property": "relaxed structure and formation energy", "method": {"name": "r²SCAN", "program": "dft", "known_error": "On alloys and other crystals with few anions or none in our tests, it missed measured formation enthalpies by 0.05 eV per atom and volumes by 1.5% on average. Its competing phases and elements may have used any of our builds. Put on one zero, their energies agreed within 0.13 meV per atom in nine of ten, but about one magnetic run in fifty ended in another state."}, "notes": ["A learned potential took the relaxation's first steps, and DFT finished it. No distortion of lower symmetry was looked for, except any that an order of spins or orbitals brings, so the crystal may be unstable against one.", "The values with spin–orbit coupling rest on a further run, with no atom moved. All the others leave it out.", "The hull is built from a list of measured and predicted phases of these elements, in the same method. Most of those were relaxed by a learned potential and then loosely by DFT, which in a few left the potential's cell as it was.", "In our tests the cohesive energies of 22 transition metals missed by 0.4 eV per atom on average, and a compound carries its elements' errors in proportion.", "The states at the Fermi level are averaged over about 0.1 eV.", "A label such as Al1 counts that element's sites, in the structure's order.", "The formation energy is relative to bcc Ba, fcc Ir, fcc Cu and fcc Al.", "Our list of phases has no other structure of this formula, so none was compared."], "values": {"formation_energy_eV_per_atom": -0.531, "energy_above_hull_meV_per_atom": 15, "cohesive_energy_eV_per_atom": 4.41, "band_gap_eV": 0.0, "states_at_fermi_level_per_eV_per_atom": 0.28, "unenhanced_sommerfeld_coefficient_mJ_per_K2_per_mol_of_atoms": 0.65, "density_g_per_cm3": 5.68, "volume_Å3_per_atom": 19.3, "magnetic_order": "none", "formation_energy_with_spin_orbit_eV_per_atom": -0.527, "band_gap_with_spin_orbit_eV": 0.0, "states_at_fermi_level_with_spin_orbit_per_eV_per_atom": 0.28, "dimensions_of_bonding": 3, "is_polar": true, "nearest_neighbours_Å": {"Cu–Al": 2.35, "Ir–Al": 2.39, "Ba–Cu": 3.41}, "neighbours": {"Ba": "2 Cu at 3.41 Å, 14 Al at 3.50 to 3.73 Å, 2 Ir at 3.54 Å and 2 Ba at 4.13 Å", "Ir": "7 Al (1 at 2.39 and 6 at 2.54 Å) and 2 Ba at 3.54 Å", "Cu": "7 Al (1 at 2.35, 2 at 2.50 and 4 at 2.58 Å) and 2 Ba at 3.41 Å", "Al1": "1 Cu at 2.35 Å, 1 Ir at 2.39 Å (Cu–Al–Ir 180°), 8 Al (4 at 2.96 and 4 at 3.04 Å) and 2 Ba at 3.63 Å", "Al2": "1 Cu at 2.50 Å, 2 Ir at 2.54 Å, 6 Al at 2.70 to 3.41 Å and 3 Ba (2 at 3.50 and 1 at 3.73 Å)", "Al3": "1 Ir at 2.54 Å, 2 Cu at 2.58 Å, 5 Al (1 at 2.73, 2 at 2.86 and 2 at 2.96 Å) and 3 Ba (2 at 3.51 and 1 at 3.70 Å) [1 more Al at 3.41 Å]"}, "lowest_mixture_of_other_formulas": [{"formula": "BaCu2Al3", "space_group": "Cmcm", "share_of_atoms": 0.375, "formation_energy_eV_per_atom": -0.336, "structure_is_from": "OQMD"}, {"formula": "BaIr2Al9", "space_group": "P6/mmm", "share_of_atoms": 0.375, "formation_energy_eV_per_atom": -0.625, "structure_is_by_analogy": true}, {"formula": "BaIr2Al5", "space_group": "Immm", "share_of_atoms": 0.25, "formation_energy_eV_per_atom": -0.744, "structure_is_from": "Alexandria"}], "energy_above_that_mixture_meV_per_atom": 15}, "structure": {"cell": {"a": 4.126, "b": 7.247, "c": 10.328}, "sites": [["Ba", "2a", 0, 0, 0], ["Ir", "2b", 0, 0.5, 0.2216], ["Cu", "2b", 0, 0.5, 0.7632], ["Al", "2b", 0, 0.5, 0.9904], ["Al", "4d", 0, 0.1862, 0.6634], ["Al", "4d", 0, 0.1885, 0.3333]], "relaxed_in": "r²SCAN", "before_relaxation": {"source": "a calculated one from the Open Quantum Materials Database", "space_group": "Imm2", "cell": {"a": 4.152, "b": 7.281, "c": 10.304}, "sites": [["Ba", "2a", 0, 0, 0], ["Ir", "2b", 0, 0.5, 0.2218], ["Cu", "2b", 0, 0.5, 0.7596], ["Al", "2b", 0, 0.5, 0.9888], ["Al", "4d", 0, 0.1865, 0.6595], ["Al", "4d", 0, 0.1897, 0.3362]]}}, "notes_on_the_results": {"notes": ["No moments survive from a start with parallel spins."]}, "run_times": {"relaxation_and_ground_state": ["The learned potential PET-MAD, first guess at the structure, which DFT may not use (8 atoms): 10 s on 4 vCPUs (AMD EPYC).", "r²SCAN single point, 4 runs (8 atoms): from 9 s (288 k-points, light settings) to 19 s (576 k-points) on 4 vCPUs (AMD EPYC), summing to 54 s.", "r²SCAN relaxation, 2 runs (8 atoms, 5 steps): 11 s (288 k-points) and 14 s (576 k-points) on 16 vCPUs (AMD EPYC).", "r²SCAN single point with band energies (8 atoms, 288 k-points, bands at 244 k-points): 17 s on 16 vCPUs (AMD EPYC).", "r²SCAN single point with density of states (8 atoms, 135 k-points, 1,080-point k-mesh for the density of states): 18 s on 4 vCPUs (AMD EPYC).", "r²SCAN+SOC single point with density of states (8 atoms, 135 k-points, 1,080-point k-mesh for the density of states): 18 s on 16 vCPUs (AMD EPYC).", "Together these used 21 vCPU-minutes."]}}